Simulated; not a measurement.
{"formula": "Fr2NaMoBr6", "space_group": "Fm-3m", "property": "relaxed structure and formation energy", "method": {"name": "r²SCAN+U+rVV10 (U = 2.7 eV on Mo)", "program": "dft", "known_error": "On oxides and halides with a U in our tests, it missed measured formation enthalpies by 0.03 eV per atom and volumes by 2% on average."}, "notes": ["A learned potential took the relaxation's first steps, and DFT finished it. No distortion of lower symmetry was looked for, except any that an order of spins or orbitals brings, so the crystal may be unstable against one.", "The values with spin–orbit coupling rest on a further run, with no atom moved and the spins started along c. All the others leave it out.", "The hull is built from a list of measured and predicted phases of these elements, in the same method. Most of those were relaxed by a learned potential and then loosely by DFT, which in a few left the potential's cell as it was.", "The energies of the metals with a U, and of O₂, F₂ and Cl₂, each have a shift that is fitted to measured formation enthalpies.", "Our list of phases has no other structure of this formula, so none was compared.", "Nearly all the compounds of Fr from which the hull is built are copies of like elements' compounds, so a missing competing phase is likelier than usual.", "Francium has no stable isotope, so this crystal is radioactive.", "Its gap is called direct or indirect in the zone of the magnetic cell, which is twice as large as the crystal's primitive cell and folds its bands.", "r²SCAN+U+rVV10 can choose the wrong magnetic order, or give one to a crystal that really has none."], "caution": "Some of these results are doubtful; see the notes after them.", "structure": {"cell": {"a": 10.996}, "sites": [["Fr", "8c", 0.25, 0.25, 0.25], ["Na", "4a", 0, 0, 0], ["Mo", "4b", 0.5, 0.5, 0.5], ["Br", "24e", 0.2615, 0, 0]], "relaxed_in": "r²SCAN+U+rVV10 (U = 2.7 eV on Mo)", "before_relaxation": {"source": "a guess, made by putting other elements into another crystal's structure, with its cell estimated from like compounds, by learned potentials and a fit to DFT's volumes", "space_group": "Fm-3m", "cell": {"a": 11.046}, "sites": [["Fr", "8c", 0.25, 0.25, 0.25], ["Na", "4a", 0, 0, 0], ["Mo", "4b", 0.5, 0.5, 0.5], ["Br", "24e", 0.2637, 0, 0]]}}, "values": {"formation_energy_eV_per_atom": -1.575, "energy_above_hull_meV_per_atom": 0, "band_gap_eV": 2.93, "gap_is_direct": true, "least_direct_gap_eV": 2.93, "density_g_per_cm3": 5.22, "volume_Å3_per_atom": 33.24, "magnetic_order": "antiferromagnetic", "kind_of_order_is_decided_in_this_method": true, "net_moment_μB_per_formula_unit": 0.0, "formation_energy_with_spin_orbit_eV_per_atom": -1.572, "band_gap_with_spin_orbit_eV": 2.9, "dimensions_of_bonding": 3, "is_polar": false, "nearest_neighbours_Å": {"Mo–Br": 2.62, "Na–Br": 2.88, "Fr–Br": 3.89}, "neighbours": {"Fr": "12 Br at 3.89 Å [FrBr₁₂ cuboctahedron]", "Na": "6 Br at 2.88 Å [NaBr₆ octahedron]", "Mo": "6 Br at 2.62 Å [MoBr₆ octahedron]", "Br": "1 Mo at 2.62 Å, 1 Na at 2.88 Å and 4 Fr at 3.89 Å"}, "lowest_mixture_of_other_formulas": [{"formula": "Fr3Mo2Br9", "space_group": "P6_3/mmc", "share_of_atoms": 0.7, "formation_energy_eV_per_atom": -1.442, "structure_is_by_analogy": true}, {"formula": "NaBr", "space_group": "Fm-3m", "share_of_atoms": 0.2, "formation_energy_eV_per_atom": -1.8, "structure_is_from": "the Materials Project"}, {"formula": "FrBr", "space_group": "Pm-3m", "share_of_atoms": 0.1, "formation_energy_eV_per_atom": -1.992, "structure_is_by_analogy": true}], "energy_above_that_mixture_meV_per_atom": -7}, "notes_on_the_results": {"notes": ["Through its 6 Br, Na shares corners with 6 Mo. Through its 6 Br, Mo shares corners with 6 Na. That count leaves out Fr.", "The formation energy is relative to bcc Fr (a calculated form, as the solid has never been made), bcc Na, Mo's fitted energy and solid Br₂.", "The relaxed crystal is itself among the listed phases, one built by analogy with a form of Cs₂NaMoBr₆.", "Occupations of the d shells' natural orbitals, out of 1 for each spin, with U = 2.7 eV on Mo: Mo, majority 0.99 × 3, 0.38 × 2 and minority 0.29 × 2, 0.09 × 3.", "The gap in r²SCAN+U+rVV10 may be too narrow, but a U on Mo or W can also open a gap in a crystal that is really a metal."]}, "run_times": {"relaxation_and_ground_state": ["The learned potential PET-MAD, first guess at the structure, which DFT may not use (10 atoms): 22 s on 4 vCPUs (AMD EPYC).", "r²SCAN+U+rVV10 single point, 6 runs (10 atoms): from 12 s (3×3×3 k-mesh, light settings) to 76 s (128 k-points, spin-polarised) on 4 vCPUs (Intel Xeon), summing to 4.0 min.", "r²SCAN+U+rVV10 single point, 3 runs (20 atoms, spin-polarised): from 34 s (32 k-points, light settings) to 73 s (64 k-points) on 16 vCPUs (Intel Xeon), summing to 2.4 min.", "r²SCAN+U+rVV10 relaxation (10 atoms, 3×3×3 k-mesh, spin-polarised, 4 steps): 1.7 min on 4 vCPUs (Intel Xeon).", "r²SCAN+U+rVV10 single point with band energies, 3 runs (20 atoms, spin-polarised): from 44 s (64 k-points, bands at 3 k-points) to 72 s (64 k-points, bands at 29 k-points) on 16 vCPUs (Intel Xeon), summing to 2.7 min.", "r²SCAN+U+rVV10+SOC single point with band energies (20 atoms, 8 k-points, bands at 8 k-points): 3.1 min on 16 vCPUs (Intel Xeon).", "Together these used 2.6 vCPU-hours."]}}